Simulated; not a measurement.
{"formula": "Sc6CoIr5", "space_group": "Cmmm", "property": "orbital make-up of the electronic states", "method": {"name": "r²SCAN, with Löwdin's projections of the states", "program": "our DFT code", "known_error": "In our tests on 61 crystals, our DFT code and VASP agreed within 0.05 eV on a centre and 1 point on a share nine times in ten, but another choice of orbitals often changes a share by 10 to 60% of itself, and typically moves a centre by 0.1 eV, or by 0.3 for an early metal's d and 0.7 for a metal's p."}, "notes": ["Our DFT code projects the states on free atoms' orbitals, made orthogonal by Löwdin's method, and our own script averages over energy, so counts and shares are approximate.", "A shell's centre is the mean energy of the middle 80% of its filled states, over all its element's atoms, and its marks are the means around their 10% and 90% points. Its count includes its share of the bonds, so a formally empty shell has one too.", "Energies are from the Fermi level, and states are counted down to −12 eV, or −17 for Sc 3d. A shell may have gaps between its marks, so its centre is a mean and needn't be a level. Weight in a distant band can pull a mark far out, and the centre too.", "Densities of states are of both spins, and are converged to about 5%, except beside narrow peaks and in dips. Those at the Fermi level are averaged over about 0.1 eV, so beside a steep edge they take in its tail.", "The rest of the states lies in shells that aren't named, such as most elements' outer s, or in no orbital, as between the atoms. Most metals' empty p shells aren't projected on, so their neighbours' counts and shares take in part of that weight.", "The d shell of Sc is wide enough to take in part of the neighbours' states, so its weight in the filled states and at the Fermi level can be too high.", "These states are calculated without spin–orbit coupling, which would split Ir 5d.", "The remaining notes are on the crystal's structure and ground state.", "r²SCAN can give a metal moments that are too large, or that the real one lacks, and can choose the wrong order."], "structure": {"cell": {"a": 4.533, "b": 13.598, "c": 6.398}, "sites": [["Sc", "4k", 0, 0, 0.2464], ["Sc", "8n", 0, 0.3346, 0.2478], ["Co", "2b", 0.5, 0, 0], ["Ir", "2c", 0.5, 0, 0.5], ["Ir", "4i", 0, 0.1659, 0], ["Ir", "4j", 0, 0.167, 0.5]], "relaxed_in": "r²SCAN", "starting_structure": "a calculated one from the Alexandria database"}, "values": {"filled_shells": {"Sc 3d": {"electrons_per_atom": 1.9, "centre_eV": -2.7, "lower_mark_eV": -4.6, "upper_mark_eV": -0.7}, "Co 3d": {"electrons_per_atom": 7.9, "centre_eV": -1.84, "lower_mark_eV": -3.3, "upper_mark_eV": -1.0}, "Ir 5d": {"electrons_per_atom": 8.1, "centre_eV": -3.0, "lower_mark_eV": -4.3, "upper_mark_eV": -1.7}}, "states_at_the_fermi_level_per_eV_per_atom": 0.19, "mean_states_per_eV_per_atom_in_ranges_from_the_fermi_level": {"−1.5 to 0 eV": 0.57, "−0.3 to 0 eV": 0.2, "0 to 0.3 eV": 0.21, "0 to 1.5 eV": 0.51}, "shares_at_the_fermi_level_percent": {"Sc 3d": 35, "Ir 5d": 24, "Co 3d": 4, "the rest": 37}, "states_at_the_fermi_level_per_eV_per_atom_of_its_element": {"Sc 3d": 0.13, "Co 3d": 0.1, "Ir 5d": 0.11}}, "ground_state": {"method": "r²SCAN", "program": "our DFT code", "energy_above_hull_meV_per_atom": 0, "magnetic_order": "ferromagnetic"}, "notes_on_the_results": {"notes": ["Within 1.5 eV of the Fermi level the density of states, per eV and atom and averaged over about 0.1 eV, is highest (1.15) at −1.15 eV. Within 1.5 eV of the Fermi level it is lowest (0.19) at −0.05 eV."]}, "run_times": {"this_property": ["Our DFT code, r²SCAN single point with density of states (12 atoms, 384 k-points, 2,475-point k-mesh for the density of states, spin-polarised): 1.9 min on 16 vCPUs (AMD EPYC)."]}}